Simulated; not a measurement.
{"formula": "AgGaAl", "space_group": "I4mm", "property": "Bader charges", "method": {"name": "r²SCAN, with Bader's analysis of the density", "program": "our DFT code", "known_error": "In our tests on over 100 crystals, our DFT code's and VASP's mean charges of an element differed by 0.01 e in the median, and by about 0.3 e at most, in perchlorates, where our DFT code's match a calculation with all the electrons."}, "notes": ["A Bader charge is not an oxidation state: in a salt it's usually smaller, and in an alloy it also counts how the atoms share the space.", "Our own script averages the atoms' charges, and gives any maximum of the density on a bond between two like atoms of a non-metal or metalloid to those atoms.", "Electrons between the atoms, as in an electride, count as an atom's unless the density has a maximum there."], "structure": {"cell": {"a": 2.866, "c": 12.296}, "sites": [["Ag", "2a", 0, 0, 0], ["Ga", "2a", 0, 0, 0.3224], ["Al", "2a", 0, 0, 0.6589]], "relaxed_in": "r²SCAN", "starting_structure": "a calculated one from the Alexandria database"}, "values": {"mean_charges_e": {"Ag": -0.44, "Ga": -0.25, "Al": 0.69}, "mean_basin_volumes_Å3": {"Ag": 19.1, "Ga": 18.2, "Al": 13.2}}, "ground_state": {"method": "r²SCAN", "program": "our DFT code", "energy_above_hull_meV_per_atom": 94, "magnetic_order": "none"}, "run_times": {"this_property": ["Our DFT code, r²SCAN single point with Bader charges (3 atoms, 4,096 k-points): 18 s on 4 vCPUs (AMD EPYC)."]}}